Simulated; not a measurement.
{"formula": "RbBe2VF8", "space_group": "R-3", "property": "relaxed structure and formation energy", "method": {"name": "r²SCAN+U (U = 1 eV on V)", "program": "dft", "known_error": "On oxides and halides with a U in our tests, it missed measured formation enthalpies by 0.03 eV per atom and volumes by 1% on average. Its competing phases and elements may have used any of our builds. Put on one zero, their energies agreed within 0.13 meV per atom in nine of ten, but about one magnetic run in fifty ended in another state."}, "notes": ["A learned potential took the relaxation's first steps, and DFT finished it. No distortion of lower symmetry was looked for, except any that an order of spins or orbitals brings, so the crystal may be unstable against one.", "The hull is built from a list of measured and predicted phases of these elements, in the same method. Most of those were relaxed by a learned potential and then loosely by DFT, which in a few left the potential's cell as it was.", "The energies of the metals with a U, and of O₂, F₂ and Cl₂, each have a shift that is fitted to measured formation enthalpies.", "In our tests on fluorides of Cr and Co, the method favoured the metal's higher valence by about 0.2 eV per metal atom, which bears on the energy above the hull.", "A label such as F1 counts that element's sites, in the structure's order.", "The formation energy is relative to bcc Rb, hcp Be, V's fitted energy and F₂'s fitted energy.", "Our list of phases has no other structure of this formula, so none was compared.", "In our tests on five chlorides and bromides, the gap in r²SCAN with a U was up to 1.5 eV too narrow. We have tested no fluoride, whose gap may be several eV too narrow.", "r²SCAN+U can choose the wrong magnetic order, or give one to a crystal that really has none."], "caution": "Some of these results are doubtful; see the notes after them.", "structure": {"cell": {"a": 4.819, "c": 24.337}, "sites": [["Rb", "3a", 0, 0, 0], ["Be", "6c", 0, 0, 0.2374], ["V", "3b", 0, 0, 0.5], ["F", "6c", 0, 0, 0.2982], ["F", "18f", 0.0136, 0.3807, 0.8804]], "relaxed_in": "r²SCAN+U (U = 1 eV on V)", "before_relaxation": {"source": "a calculated one from the Alexandria database", "space_group": "R-3", "cell": {"a": 4.944, "c": 24.48}, "sites": [["Rb", "3a", 0, 0, 0], ["Be", "6c", 0, 0, 0.238], ["V", "3b", 0, 0, 0.5], ["F", "6c", 0, 0, 0.2989], ["F", "18f", 0.0144, 0.3907, 0.881]]}}, "values": {"formation_energy_eV_per_atom": -3.358, "energy_above_hull_meV_per_atom": 8, "band_gap_eV": 1.96, "gap_is_direct": true, "least_direct_gap_eV": 1.96, "density_g_per_cm3": 3.12, "volume_Å3_per_atom": 13.6, "magnetic_order": "ferromagnetic", "kind_of_order_is_decided_in_this_method": false, "net_moment_μB_per_formula_unit": 2.0, "dimensions_of_bonding": 3, "is_polar": false, "nearest_neighbours_Å": {"Be–F": 1.48, "V–F": 1.94, "Rb–F": 2.91}, "neighbours": {"Rb": "12 F (6 at 2.91 and 6 at 3.42 Å)", "Be": "4 F (1 at 1.48 and 3 at 1.58 Å) [BeF₄ tetrahedron]", "V": "6 F at 1.94 Å [VF₆ octahedron]", "F1": "1 Be at 1.48 Å and 3 Rb at 2.91 Å", "F2": "1 Be at 1.58 Å, 1 V at 1.94 Å and 1 Rb at 3.42 Å"}, "shortest_distances_of_other_pairs_Å": {"Be–V": 3.27, "Rb–Be": 3.63}, "lowest_mixture_of_other_formulas": [{"formula": "BeF2", "space_group": "P3_121", "share_of_atoms": 0.5, "formation_energy_eV_per_atom": -3.517, "structure_is_from": "the Materials Project"}, {"formula": "RbVF4", "space_group": "Pbcm", "share_of_atoms": 0.5, "formation_energy_eV_per_atom": -3.214, "structure_is_by_analogy": true}], "energy_above_that_mixture_meV_per_atom": 8}, "notes_on_the_results": {"notes": ["The lowest orders that were compared lie within 1 meV per magnetic atom of each other, so in this method the crystal would order only below about 10 K, if at all, unless other pairs of spins couple more strongly.", "Through its 4 F, Be shares corners with 3 V. Through its 6 F, V shares corners with 6 Be. That count leaves out Rb.", "The magnetic order is undecided, since the lowest states are too close to rank with confidence.", "Occupations of the d shells' natural orbitals, out of 1 for each spin, with U = 1 eV on V: V, majority 0.99 × 2, 0.19 × 2, 0.11 and minority 0.17 × 2, 0.09, 0.06 × 2.", "The electrons with a U may settle in several states, and this is the lowest that a search found in this cell.", "The band gap is direct, at the zone-boundary point k = (0.5, 0, 0.5). Both edges of the gap belong to the majority spin. The conduction bands are as low at Γ, to within 0.01 eV. Here k is in the reciprocal axes of the conventional cell."]}, "run_times": {"relaxation_and_ground_state": ["The learned potential PET-OMat, first guess at the structure, which DFT may not use (12 atoms): 10 s on 4 vCPUs (AMD EPYC).", "r²SCAN+U single point, 7 runs (12 atoms, spin-polarised): from 8 s (32 k-points, light settings) to 17 s (128 k-points, light settings) on 4 vCPUs (Intel Xeon), summing to 83 s.", "r²SCAN+U single point, 5 runs (spin-polarised): from 8 s (12 atoms, 256 k-points) to 19 s (24 atoms, 64 k-points, light settings) on 16 vCPUs (Intel Xeon), summing to 63 s.", "r²SCAN+U search for the lowest filling of the orbitals, 2 runs (12 atoms, spin-polarised, light settings): 10 s (25 k-points) and 29 s (16 k-points) on 4 vCPUs (Intel Xeon).", "r²SCAN+U relaxation (12 atoms, 64 k-points, spin-polarised, 8 steps): 19 s on 16 vCPUs (Intel Xeon).", "r²SCAN+U single point (12 atoms, 64 k-points, light settings): 14 s on 4 vCPUs (Intel Xeon).", "r²SCAN+U single point with band energies, 2 runs (12 atoms, 256 k-points, spin-polarised): 15 s (bands at 69 k-points) and 15 s (bands at 42 k-points) on 16 vCPUs (Intel Xeon).", "Together these used 40 vCPU-minutes."]}}